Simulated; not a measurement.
{"formula": "Sr2Ni4Sb3As", "space_group": "P-4m2", "property": "electric field gradients and quadrupole couplings", "method": {"name": "r²SCAN", "program": "our DFT code", "known_error": "In our tests on 74 crystals, 83 quadrupole couplings of various elements lay typically 10% from the measured ones, and within 25% four times in five, though small ones can be far off."}, "notes": ["The gradients are for atoms at rest. Vzz is the tensor's principal value of largest size. A coupling is the size of eQVzz/h, for the isotope's tabulated quadrupole moment Q (Stone, IAEA, INDC(NDS)-0833, 2021). A site's number counts its element's sites in the structure's order.", "Spin–orbit coupling is left out, which can move the gradients at and beside Sb. In our tests it moved some heavy elements' by next to nothing, and Bi's in Bi₂Se₃ by over half."], "caution": "Some of these results are doubtful; see the notes after them.", "structure": {"cell": {"a": 4.442, "c": 10.065}, "sites": [["Sr", "2g", 0, 0.5, 0.2505], ["Ni", "1a", 0, 0, 0], ["Ni", "1b", 0.5, 0.5, 0], ["Ni", "2g", 0, 0.5, 0.6142], ["Sb", "1c", 0.5, 0.5, 0.5], ["Sb", "2g", 0, 0.5, 0.8719], ["As", "1d", 0, 0, 0.5]], "relaxed_in": "r²SCAN", "starting_structure": "a calculated one from the Alexandria database"}, "values": {"sites": {"Sr": {"Vzz_1e21_V_per_m2": 0.63, "asymmetry": 0.95, "isotope": "87Sr", "quadrupole_coupling_size_MHz": 4.64, "highest_NQR_line_MHz": 0.713}, "Ni1": {"Vzz_1e21_V_per_m2": -0.39, "asymmetry": 0.0, "isotope": "61Ni", "quadrupole_coupling_size_MHz": 1.54, "highest_NQR_line_MHz": 0.768}, "Ni2": {"Vzz_1e21_V_per_m2": -0.53, "asymmetry": 0.0, "isotope": "61Ni", "quadrupole_coupling_size_MHz": 2.09, "highest_NQR_line_MHz": 1.04}, "Ni3": {"Vzz_1e21_V_per_m2": -1.83, "asymmetry": 0.65, "isotope": "61Ni", "quadrupole_coupling_size_MHz": 7.15, "highest_NQR_line_MHz": 3.82}, "Sb1": {"Vzz_1e21_V_per_m2": -19.9, "asymmetry": 0.0, "isotope": "121Sb", "quadrupole_coupling_size_MHz": 261, "highest_NQR_line_MHz": 78.3}, "Sb2": {"Vzz_1e21_V_per_m2": 3.25, "asymmetry": 0.06, "isotope": "121Sb", "quadrupole_coupling_size_MHz": 42.7, "highest_NQR_line_MHz": 12.8}, "As": {"Vzz_1e21_V_per_m2": -13.6, "asymmetry": 0.0, "Vzz_axis": "along c", "isotope": "75As", "quadrupole_coupling_size_MHz": 102, "highest_NQR_line_MHz": 51.0}}}, "ground_state": {"method": "r²SCAN", "program": "our DFT code", "energy_above_hull_meV_per_atom": 32, "magnetic_order": "none"}, "notes_on_the_results": {"notes": ["By Löwdin's projections, As's p orbital along the axis of Vzz holds 1.36 electrons, and the two across it 1.14 each on average. These counts move charge from anions to cations, so they compare only between sites with like neighbours, and to about 0.03 electron. In our tests such counts followed large changes of a gradient, but not always those of about 10%.", "The gradient at Ni1, Ni2 and Ni3 is less sure than the known error says. In our repeats of gradients over 0.3 × 10²¹ V/m² that passed our other checks, our DFT code's and VASP's sizes differed by over a quarter at 17 of 48 sites of Ni and 12 of 44 of Ir, against 4% of all others.", "At Sr, Ni1, Ni2, Ni3, Sb1 and Sb2, a coarser mesh of k-points may change the gradient by up to a quarter, or by 0.04 × 10²¹ V/m² where it is small.", "Where the asymmetry is near 1, Vzz's sign and axis say little."]}, "run_times": {"this_property": ["Our DFT code, r²SCAN single point with electric field gradients, 2 runs (10 atoms): 34 s (968 k-points) and 42 s (1,960 k-points) on 16 vCPUs (AMD EPYC).", "Our DFT code, r²SCAN single point (10 atoms, 432 k-points): 65 s on 4 vCPUs (AMD EPYC).", "Together these used 25 vCPU-minutes."]}}